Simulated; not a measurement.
{"formula": "PtS2", "space_group": "P-3m1", "property": "lattice thermal conductivity", "of": {"temperature_K": 600}, "method": {"name": "the phonons' Boltzmann equation with three-phonon, four-phonon and isotope scattering, and wave-like tunnelling between branches, on forces from r²SCAN+rVV10", "program": "The DFT code, phono3py 4.13 and FourPhonon 1.3, with our own scripts for the force constants", "known_error": "In our test of r²SCAN+rVV10 near 300 K on 14 crystals of layers or chains, and none of molecules, it was typically a factor of 1.4 from the measured value, and mostly too high."}, "notes": ["The conductivity is a mean over directions, for the perfect lattice as it is at 0 K, whether or not that survives to this temperature.", "The force constants were fitted to the forces in 96 randomly displaced supercells, with Born charges found by perturbation theory with r²SCAN.", "Across weak bonds the value is the least sure: in three layered crystals, other random supercells moved it by 11 to 24%, and the ratio of the best direction to the worst by up to 37%.", "The strongest bonds set the cubic forces' share, which says little of a loosely held atom.", "The carriers' medians are weighted by the heat that each mode carries, and that of the free path needn't be the product of the other two. These medians follow whichever modes still carry the heat, so more scattering can raise them.", "The carriers' speed along a direction is only its part that way, and the figures that name no direction are of the mean.", "Branches are counted from the lowest at each wavevector.", "The phonons' mesh has 6,615 wavevectors, and a listed mode's share of the heat is that of all its equivalent wavevectors together. The modes nearest Γ also stand for the longer waves that the mesh misses, so their shares, and those of the lowest frequencies, depend on the mesh.", "The grains' walls are taken to scatter every phonon.", "Wavevectors q are in the reciprocal axes of the conventional cell.", "The values leave out spin–orbit coupling."], "caution": "The crystal's structure or ground state is in some doubt; see the notes after the results.", "values": {"conductivity_W_per_m_K": 39, "conductivity_by_axis_W_per_m_K": {"a": 57, "b": 57, "c": 2.1}, "isotopically_pure_conductivity_W_per_m_K": 39, "conductivity_in_100_nm_grains_W_per_m_K": 20, "lattice_thermal_diffusivity_mm2_per_s": 18, "isochoric_heat_capacity_MJ_per_m3_K": 2.14, "heat_carriers": {"median_free_path_nm": 84, "median_speed_km_per_s": 3.1, "median_lifetime_ps": 20, "percent_of_heat_capacity_that_carries_half_the_heat": 5.2}, "heat_carriers_along_the_best_direction": {"median_speed_km_per_s": 2.6, "median_lifetime_ps": 20, "percent_of_heat_capacity_that_carries_half_the_heat": 3.3}, "heat_carriers_along_the_worst_direction": {"median_speed_km_per_s": 0.77, "median_lifetime_ps": 27, "percent_of_heat_capacity_that_carries_half_the_heat": 0.65}, "frequency_below_which_heat_is_carried_cm-1": {"50%": 90, "90%": 143}, "percent_of_heat_by_frequency_cm-1": {"0 to 20": 3, "20 to 40": 9, "40 to 60": 13, "60 to 80": 15, "80 to 100": 22, "100 to 120": 20, "120 to 140": 8, "140 to 160": 6, "160 to 180": 3, "over 180": 3}, "percent_of_heat_by_branch": {"1": 24, "2": 35, "3": 39, "4": 0, "5": 0, "6": 0, "7 to 9": 1}, "modes_that_carry_the_most_heat": [{"branch": 3, "at": "q = (1/21, 0, 1/15)", "equivalent_wavevectors": 6, "frequency_cm-1": 27, "speed_km_per_s": 4.9, "lifetime_ps": 180, "percent_of_heat": 1.7}, {"branch": 3, "at": "q = (1/21, 0, 0)", "equivalent_wavevectors": 6, "frequency_cm-1": 27, "speed_km_per_s": 5.2, "lifetime_ps": 120, "percent_of_heat": 1.6}, {"branch": 3, "at": "q = (1/21, 1/21, 1/15)", "equivalent_wavevectors": 12, "frequency_cm-1": 47, "speed_km_per_s": 5.0, "lifetime_ps": 48, "percent_of_heat": 0.8}, {"branch": 2, "at": "q = (0, 1/21, 1/15)", "equivalent_wavevectors": 6, "frequency_cm-1": 15, "speed_km_per_s": 2.8, "lifetime_ps": 240, "percent_of_heat": 0.7}, {"branch": 1, "at": "q = (0, 0, 1/15)", "equivalent_wavevectors": 2, "frequency_cm-1": 7, "speed_km_per_s": 1.6, "lifetime_ps": 1700, "percent_of_heat": 0.6}, {"branch": 2, "at": "q = (1/21, 0, 0)", "equivalent_wavevectors": 6, "frequency_cm-1": 16, "speed_km_per_s": 3.2, "lifetime_ps": 120, "percent_of_heat": 0.6}, {"branch": 3, "at": "q = (1/21, 1/21, 0)", "equivalent_wavevectors": 6, "frequency_cm-1": 47, "speed_km_per_s": 5.1, "lifetime_ps": 62, "percent_of_heat": 0.6}, {"branch": 3, "at": "q = (2/21, 0, 1/15)", "equivalent_wavevectors": 6, "frequency_cm-1": 53, "speed_km_per_s": 5.0, "lifetime_ps": 71, "percent_of_heat": 0.6}], "heat_capacity_weighted_anharmonic_linewidth_percent_of_frequency": 0.69, "cubic_forces_at_classical_thermal_displacements_percent_of_harmonic": 17, "four_phonon_percent_of_heat_carrying_phonons_scattering": 8, "tunnelling_percent_of_conductivity": 0}, "structure": {"cell": {"a": 3.552, "c": 5.127}, "sites": [["Pt", "1a", 0, 0, 0], ["S", "2d", "1/3", "2/3", 0.2391]], "relaxed_in": "r²SCAN+rVV10", "starting_structure": "a measured one from the Crystallography Open Database"}, "ground_state": {"method": "r²SCAN+rVV10", "program": "dft", "energy_above_hull_meV_per_atom": 0, "magnetic_order": "none"}, "notes_on_the_results": {"notes": ["The conductivity would be 18% higher without four-phonon scattering, and 32% lower in the relaxation-time approximation.", "Our own correction for the longest sound waves, which phono3py's mesh samples poorly, gives 3% of the conductivity.", "A separate calculation of its harmonic spectrum, by frozen waves, found no imaginary mode at its own wavevectors.", "The remaining notes are on the crystal's structure and ground state.", "At its size, the gap in r²SCAN+rVV10 is typically 20 to 40% too narrow, by our tests, and can be under half the real one."]}, "run_times": {"this_property": ["Drawing of randomly displaced supercells: 1 s on 4 vCPUs (AMD EPYC).", "r²SCAN+rVV10 single point, 40 runs: from 9 s (24 atoms, 18 k-points) to 47 s (30 atoms, 15 k-points) on 16 vCPUs, summing to 11 min.", "r²SCAN+rVV10 single point, 60 runs: from 18 s (18 atoms, 18 k-points) to 70 s (30 atoms, 2×2×2 k-mesh) on 4 vCPUs, summing to 37 min.", "r²SCAN DFPT permittivity and Born charges with their ground state (3 atoms, 450 k-points, 576-point k-mesh for the field's response in a reduced basis): 3.8 min on 4 vCPUs (Intel Xeon).", "phono3py and FourPhonon, phonon Boltzmann transport with three-phonon scattering and randomly sampled four-phonon processes, after a fit of force constants to given forces (3 atoms, 6,615 three-phonon q-points): 7.4 min on 16 vCPUs (AMD EPYC).", "Together these used 7.6 vCPU-hours."]}}